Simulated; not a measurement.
{"formula": "HfNiRhZn", "space_group": "F-43m", "property": "relaxed structure and formation energy", "method": {"name": "r²SCAN", "program": "dft", "known_error": "On alloys and other crystals with few anions or none in our tests, it missed measured formation enthalpies by 0.05 eV per atom and volumes by 1.5% on average. Its competing phases and elements may have used any of our builds. Put on one zero, their energies agreed within 0.13 meV per atom in nine of ten, but about one magnetic run in fifty ended in another state."}, "notes": ["A learned potential took the relaxation's first steps, and DFT finished it. No distortion of lower symmetry was looked for, except any that an order of spins or orbitals brings, so the crystal may be unstable against one.", "The values with spin–orbit coupling rest on a further run, with no atom moved. All the others leave it out.", "The hull is built from a list of measured and predicted phases of these elements, in the same method. Most of those were relaxed by a learned potential and then loosely by DFT, which in a few left the potential's cell as it was.", "In our tests the cohesive energies of 22 transition metals missed by 0.4 eV per atom on average, and a compound carries its elements' errors in proportion.", "The states at the Fermi level are averaged over about 0.1 eV.", "The formation energy is relative to hcp Hf, ferromagnetic fcc Ni, fcc Rh and hcp Zn.", "Our list of phases has no other structure of this formula, so none was compared."], "values": {"formation_energy_eV_per_atom": -0.596, "energy_above_hull_meV_per_atom": 71, "cohesive_energy_eV_per_atom": 5.08, "band_gap_eV": 0.0, "states_at_fermi_level_per_eV_per_atom": 0.65, "unenhanced_sommerfeld_coefficient_mJ_per_K2_per_mol_of_atoms": 1.53, "density_g_per_cm3": 11.62, "volume_Å3_per_atom": 14.49, "magnetic_order": "none", "formation_energy_with_spin_orbit_eV_per_atom": -0.601, "band_gap_with_spin_orbit_eV": 0.0, "states_at_fermi_level_with_spin_orbit_per_eV_per_atom": 0.67, "dimensions_of_bonding": 3, "is_polar": false, "nearest_neighbours_Å": {"Hf–Ni": 2.66, "Hf–Rh": 2.66, "Ni–Zn": 2.66}, "neighbours": {"Hf": "4 Ni at 2.66 Å, 4 Rh at 2.66 Å and 6 Zn at 3.07 Å", "Ni": "4 Hf at 2.66 Å, 4 Zn at 2.66 Å and 6 Rh at 3.07 Å", "Rh": "4 Hf at 2.66 Å, 4 Zn at 2.66 Å and 6 Ni at 3.07 Å", "Zn": "4 Ni at 2.66 Å, 4 Rh at 2.66 Å and 6 Hf at 3.07 Å"}, "lowest_mixture_of_other_formulas": [{"formula": "HfNi2Zn", "space_group": "P6_3/mmc", "share_of_atoms": 0.5, "formation_energy_eV_per_atom": -0.435, "structure_is_from": "OQMD"}, {"formula": "HfRh2Zn", "space_group": "Fm-3m", "share_of_atoms": 0.5, "formation_energy_eV_per_atom": -0.9, "structure_is_from": "the Materials Project"}], "energy_above_that_mixture_meV_per_atom": 71}, "structure": {"cell": {"a": 6.143}, "sites": [["Hf", "4a", 0, 0, 0], ["Ni", "4c", 0.25, 0.25, 0.25], ["Rh", "4d", 0.75, 0.75, 0.75], ["Zn", "4b", 0.5, 0.5, 0.5]], "relaxed_in": "r²SCAN", "before_relaxation": {"source": "a calculated one from the Open Quantum Materials Database", "space_group": "F-43m", "cell": {"a": 6.189}, "sites": [["Hf", "4a", 0, 0, 0], ["Ni", "4c", 0.25, 0.25, 0.25], ["Rh", "4d", 0.75, 0.75, 0.75], ["Zn", "4b", 0.5, 0.5, 0.5]]}}, "notes_on_the_results": {"notes": ["Weak moments appear on a coarse mesh of k-points, but not on the finest."]}, "run_times": {"relaxation_and_ground_state": ["The learned potential PET-OMat, first guess at the structure, which DFT may not use (4 atoms): 6 s on 4 vCPUs (Intel Xeon).", "r²SCAN single point, 6 runs: from 6 s (4 atoms, 8×8×8 k-mesh, spin-polarised, light settings) to 50 s (8 atoms, 256 k-points, spin-polarised, light settings) on 4 vCPUs (Intel Xeon), summing to 1.9 min.", "r²SCAN single point (16 atoms, 128 k-points, spin-polarised, light settings): 46 s on 16 vCPUs (Intel Xeon).", "r²SCAN relaxation, 2 runs (4 atoms, 4 steps): 22 s (15×15×15 k-mesh) and 23 s (9×9×9 k-mesh, spin-polarised) on 4 vCPUs (Intel Xeon).", "r²SCAN relaxation, 2 runs (4 atoms, 15×15×15 k-mesh, spin-polarised, 4 steps): 17 to 26 s each on 16 vCPUs (Intel Xeon).", "r²SCAN single point with band energies (4 atoms, 9×9×9 k-mesh, bands at 132 k-points): 8 s on 4 vCPUs (Intel Xeon).", "r²SCAN single point with density of states (4 atoms, 13×13×13 k-mesh): 19 s on 4 vCPUs (Intel Xeon).", "r²SCAN+SOC single point with density of states (4 atoms, 13×13×13 k-mesh): 23 s on 16 vCPUs (Intel Xeon).", "Together these used 43 vCPU-minutes."]}}